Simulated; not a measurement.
{"series": "Capture at the levels of Al_Si–v_Si in silicon", "what_changes": "the charge", "about": "These values are gathered from the members' own records, and the series may have further members that aren't given here. A pair of members is compared in the methods that have both. The methods disagree on it if two put it in opposite orders, each by more than any stated margin, and it's otherwise too close to tell if one is within that margin. Signs are counted likewise. A percentage is null where the mean size is within the margin. Agreement between methods doesn't show that they're right.", "quantities": [{"quantity": "the level above the valence band, in eV", "methods_and_checks": ["DFT, in supercells of 120 to 224 sites, with the screened hybrid HSE06, r²SCAN with 1/ε∞ of exact exchange (DD-r²SCAN), the middle-range hybrid HISS and plain r²SCAN. Each has its own band edges and its own curves, along the line between the two charges' minima. A small v is a vacancy. HSE06's levels passed their lab check, missing 55 measured ones, mostly in Si, Ge and GaN, by 0.13 eV on average (10% of the gap), while HISS's and r²SCAN's failed it. HSE06's differences within a host missed by 0.14 eV, nearly their own mean size, its only three in oxides were about 0.4 eV too shallow, and no gate oxide or silicon nitride was checked."], "members": [{"member": "(+1/0)", "HSE06": 0.22, "DD-r²SCAN": 0.18}, {"member": "(0/-1)", "note": "Its own record has further notes.", "HSE06": 0.4, "DD-r²SCAN": 0.38}, {"member": "(-1/-2)", "note": "Its own record has further notes. In Al_Si–v_Si(-2), Al has left its site.", "HSE06": 0.89, "DD-r²SCAN": 0.91}], "agreement": {"margin": 0.03, "DD-r²SCAN against HSE06": {"on_each_member's_sign": {"agree": 3, "disagree": 0}, "on_each_pair's_order": {"agree": 3, "disagree": 0}, "mean_difference": -0.0133, "mean_absolute_difference_as_percent_of_the_mean_size": 5.3, "mean_absolute_difference_in_changes_between_members_as_percent_of_their_mean_size": 9.0}}}, {"quantity": "the mean of the two charges' relaxation energies, in eV", "methods_and_checks": ["DFT, in supercells of 120 to 224 sites, with the screened hybrid HSE06, r²SCAN with 1/ε∞ of exact exchange (DD-r²SCAN), the middle-range hybrid HISS and plain r²SCAN. Each has its own band edges and its own curves, along the line between the two charges' minima. A small v is a vacancy. These missed their lab check: 20 in HSE06, mostly in GaN, were too large by 0.17 eV on average (53% of their mean), as an offset and not a factor, though changes within a host were good to 28%."], "members": [{"member": "(+1/0)", "HSE06": 0.11, "DD-r²SCAN": 0.08}, {"member": "(0/-1)", "note": "Its own record has further notes.", "HSE06": 0.07, "DD-r²SCAN": 0.04}, {"member": "(-1/-2)", "note": "Its own record has further notes. In Al_Si–v_Si(-2), Al has left its site.", "HSE06": 0.09, "DD-r²SCAN": 0.1}], "agreement": {"margin": 0.03, "DD-r²SCAN against HSE06": {"on_each_member's_sign": {"agree": 3, "disagree": 0}, "on_each_pair's_order": {"disagree": 0, "too_close_to_tell": 2}, "mean_difference": -0.0167, "mean_absolute_difference_as_percent_of_the_mean_size": 25.9, "mean_absolute_difference_in_changes_between_members_as_percent_of_their_mean_size": null}}}, {"quantity": "the classical barrier to capturing an electron, in eV, where the level is in the gap and the curves give one under 2.5", "methods_and_checks": ["DFT, in supercells of 120 to 224 sites, with the screened hybrid HSE06, r²SCAN with 1/ε∞ of exact exchange (DD-r²SCAN), the middle-range hybrid HISS and plain r²SCAN. Each has its own band edges and its own curves, along the line between the two charges' minima. A small v is a vacancy. These missed their lab check: half of 16 in HSE06 were 0.12 to 2.3 eV where the measured activation energy is under 0.09, so a high one doesn't show that the real capture is slow."], "members": [{"member": "(+1/0)", "note": "HSE06's rests on an extended curve."}, {"member": "(0/-1)", "note": "Its own record has further notes. DD-r²SCAN's rests on an extended curve."}, {"member": "(-1/-2)", "note": "Its own record has further notes. In Al_Si–v_Si(-2), Al has left its site. HSE06's and DD-r²SCAN's rest on an extended curve.", "HSE06": 0.02, "DD-r²SCAN": 0.01}]}]}